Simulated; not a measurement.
{"formula": "YSc2Au4In", "space_group": "R-3m", "property": "optical response and colour of a metal", "method": {"name": "r²SCAN", "program": "dft", "known_error": "In our tests on 21 metals, its reflectance near 633 nm missed the measured one by 4 percentage points in the median, but by 19 to 28 in copper, TiN and AuAl₂, and in an earlier test by 38 in VN."}, "notes": ["The spectrum is that of independent particles, without local fields or spin–orbit coupling. The free electrons' damping isn't calculated, but taken as 0.1 eV. The transitions between bands are smeared by 0.1 eV, and their lifetimes, which would smooth peaks and dips, are left out.", "A reflectance is a flat surface's at normal incidence, and the colour is that of its mirror reflection in daylight. They and ε are means over polarisations. The film is free-standing and has that mean ε, and the sunlight is AM1.5G. The sphere is far smaller than the wavelength, and a value for a range is a mean over photon energy.", "r²SCAN puts the filled d bands of Au too high, so any transitions from them begin too low, in a true metal by some tenths of an eV.", "The lowest plasmon is taken as the first energy at which ε₁ rises through zero with an ε₂ under 2, or under 5 if that zero is sharp. The strongest peak of energy loss can lie far higher. Over 8 eV ε₁ often grazes zero, so the plasmon can be many eV wide, and another zero could have counted. Its energy hasn't been tested against measurement."], "values": {"unscreened_plasma_energy_of_free_electrons_eV": 3.22, "least_unscreened_plasma_energy_over_polarisations_eV": 3.14, "polarisation_of_plasmon_and_onset": "none, as they are those of the mean ε", "lowest_plasmon_eV": 12.08, "interband_onset_eV": null, "reflectance_percent": {"450 nm": 46, "550 nm": 56, "633 nm": 62, "650 nm": 62}, "permittivity_at_633_nm": {"ε1": -7.7, "ε2": 18}, "interband_ε2": {"0.5 eV": 54, "0.75 eV": 53, "1 eV": 53, "1.25 eV": 39, "1.5 eV": 27, "2 eV": 17, "3 eV": 11, "5 eV": 7.3}, "plasmonic_quality_−ε1/ε2_at_633_nm": 0.43, "colour_CIELAB": {"L*": 80, "a*": 2, "b*": 10, "C*": 10}, "sunlight_absorbed_by_an_opaque_piece_percent": 39, "daylight_through_a_10_nm_film_percent": 31, "width_of_hyperbolic_range_eV": 0.0, "absorption_of_a_small_sphere_in_water_um2_per_um3": {"400 to 700 nm": 20, "700 to 1350 nm": 4.4}, "mean_interband_ε2_from_800_to_2500_nm": 45}, "structure": {"cell": {"a": 4.755, "c": 25.076}, "sites": [["Y", "3a", 0, 0, 0], ["Sc", "6c", 0, 0, 0.2422], ["Au", "6c", 0, 0, 0.1187], ["Au", "6c", 0, 0, 0.3849], ["In", "3b", 0, 0, 0.5]], "relaxed_in": "r²SCAN", "starting_structure": "a calculated one from the Alexandria database"}, "ground_state": {"method": "r²SCAN", "program": "dft", "energy_above_hull_meV_per_atom": 96, "magnetic_order": "none"}, "notes_on_the_results": {"notes": ["The free electrons' plasma energy is 3.22 eV (3.1 across c and 3.4 along c). The mean ε₁ first rises through zero at 0.58 eV, but with an ε₂ of 50 that is too damped to count as a plasmon. The lowest zero that is sharp, or has little loss, is the plasmon at 12.08 eV.", "Up to 8 eV, the mean ε₂ of the transitions between bands has local peaks of 8.9 at 4.5 eV and 8.7 at 6.1 eV. It is already over 1 at 0.3 eV, the lowest energy that is looked at, so no onset is given. A clear window, in which it stays under 1 just above the plasmon, is looked for only where the plasmon lies under 5 eV.", "At 633 nm, depending on the polarisation, it reflects 60% across c and 65% along c, a contrast of 4 points by the unrounded values.", "Between 0.5 and 5 eV, a small sphere of it in water absorbs with its most prominent peak at 3.96 eV, where its cross-section for each volume is 52 μm² per μm³ and ε is −2.1 + 5.9i for the polarisation that absorbs most. The sphere's plasmon needs ε₁ near −3.5 and a small ε₂.", "From 4.86 eV to 5.59 eV, ε₁ is negative for one polarisation and positive for another, and that is the widest of several such stretches. But to count as hyperbolic it has to be larger in size than ε₂ in both, and no such range is 0.05 eV wide. Within that stretch it comes nearest at 5.00 eV, where ε is −0.29 + 8.1i across c and 0.97 + 5.6i along c."]}, "run_times": {"this_property": ["r²SCAN single point with independent-particle optics (8 atoms, 400 k-points, 125 bands, k·p interpolation between the k-points): 57 s on 4 vCPUs (AMD EPYC)."]}}